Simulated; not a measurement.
{"formula": "Sr2LaInTe4", "space_group": "P2/m", "property": "refractive index and optical absorption", "method": {"name": "r²SCAN+rVV10 by independent particles, moved to HSE06's gap, without excitons, local fields, phonons or spin–orbit coupling", "program": "dft", "known_error": "In our tests on 54 crystals with direct gaps over 1.2 eV, it missed the refractive index measured below the gap by 3% on average, while Abbe numbers were about a quarter too high, and absorption near the edge was often only half the measured."}, "notes": ["If p, d or f levels of Te form a band edge, spin–orbit coupling mixes them, which can brighten a weak or forbidden transition, though not one that parity forbids, and can shrink the spread between polarisations. r²SCAN+rVV10 misplaces the f levels of La, so the transitions from or to them are unreliable.", "Coordinates of k are in the reciprocal axes of the conventional cell."], "caution": "Some of these results are doubtful; see the notes after them.", "values": {"refractive_index_at_long_wavelengths": 2.79, "electronic_permittivity": 7.77, "refractive_index_at_589_nm": 3.34, "refractive_index_at_589_nm_by_polarisation": {"perpendicular to the bc plane": 3.09, "along b": 3.19, "along c": 3.71}, "birefringence_at_long_wavelengths": 0.157, "birefringence_at_589_nm": 0.616, "abbe_number": null, "onset_of_direct_absorption_at_1_per_μm_eV": 1.85, "onset_above_band_gap_eV": 1.46, "onset_of_direct_absorption_at_10_per_μm_eV": 2.17, "direct_absorption_at_589_nm_per_μm": 7.4, "efficiency_of_an_ideal_solar_cell_0.5_μm_thick_by_direct_absorption_percent": 3.2}, "structure": {"cell": {"a": 7.955, "b": 4.69, "c": 8.268, "beta": 108.88}, "sites": [["Sr", "1a", 0, 0, 0], ["Sr", "1f", 0, 0.5, 0.5], ["La", "1e", 0.5, 0.5, 0], ["In", "1g", 0.5, 0, 0.5], ["Te", "2m", 0.2581, 0, 0.758], ["Te", "2n", 0.2532, 0.5, 0.24]], "relaxed_in": "r²SCAN+rVV10", "starting_structure": "a calculated one from the Alexandria database"}, "ground_state": {"method": "r²SCAN+rVV10", "program": "dft", "energy_above_hull_meV_per_atom": 94, "magnetic_order": "none"}, "notes_on_the_results": {"notes": ["Every transition is moved up by 0.27 eV, which makes the least direct gap 0.99 eV, as in HSE06. The band gap in HSE06 is 0.39 eV, and without phonons nothing is absorbed between the two.", "The transition across r²SCAN+rVV10's least direct gap, at a point near k = (0.29, 0, −0.48), is forbidden or nearly so: its Kane energy 2|p|²/m is under 0.01 eV. The first transition at that point whose mean Kane energy is 1 eV or more lies 1.82 eV higher.", "Direct absorption that is under 1 per μm, but can still matter in a thick piece, begins at the least direct gap of 0.99 eV.", "Some polarisation reaches 1 per μm at 1.34 eV, but from 1.52 to 1.84 eV none does, and only at 1.91 eV do they all. The first polarisation lies at 41° from a and the last nearly perpendicular to the bc plane, 12° apart. In between, the strongest absorption falls back to 0.67 per μm, at 1.76 eV.", "Up to 8 eV, the mean ε₂, smoothed by 0.1 eV, has peaks of 2.6 at 2.2 eV, 11 at 3.7 eV and 12 at 4.9 eV.", "Light of 589 nm lies above the direct gap, so the index there is the real part of a complex one, which we haven't tested and which can change fast with the wavelength. The mean index rises by 0.1093 from 656 to 486 nm, for an Abbe number of 21.4, which doesn't count, since the crystal absorbs at or near those wavelengths.", "Sunlight (AM1.5G) offers 67.1 mA/cm² above the band gap of 0.39 eV, of which a film 500 nm thick on a mirror, with no reflection at its front, absorbs 27.4 by direct transitions. With only the radiative loss of a perfect absorber with that gap, a film's efficiency would be 3.2%. With so indirect a gap a real film also absorbs with a phonon's help, as silicon does, and could be far more efficient.", "A weaker band lies below the main absorption, and the onset at 1 per μm may be either's.", "The onsets share the error of HSE06's gap. In our tests on 27 semiconductors to which it gave under 1 eV, HSE06 missed the measured gap by 0.2 eV on average.", "The remaining notes are on the crystal's structure and ground state.", "In r²SCAN+rVV10, a gap as narrow as this crystal's is often half the real one, or less."]}, "run_times": {"this_property": ["HSE06 single point with band energies, 3 runs (8 atoms, 54 k-points): from 20 s (bands at 7 k-points) to 25 s (bands at 11 k-points) on 16 vCPUs (AMD EPYC), summing to 70 s.", "r²SCAN+rVV10 single point with independent-particle optics (8 atoms, 120 k-points, 60-point k-mesh for the optics, 126 bands, k·p interpolation between the k-points): 64 s on 4 vCPUs (AMD EPYC).", "r²SCAN+rVV10 single point with independent-particle optics (8 atoms, 120 k-points, 1 k-point for the optics, 37 empty bands): 35 s on 4 vCPUs (AMD EPYC).", "Together these used 25 vCPU-minutes."]}}